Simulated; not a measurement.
{"formula": "MnRh5", "space_group": "Amm2", "property": "Bader charges", "method": {"name": "r²SCAN, with Bader's analysis of the density", "program": "our DFT code", "known_error": "In our tests on over 100 crystals, our DFT code's and VASP's mean charges of an element differed by 0.01 e in the median, and by about 0.3 e at most, in perchlorates, where our DFT code's match a calculation with all the electrons."}, "notes": ["Sites are numbered by element in the order of the structure's list, and are given only where an element's atoms differ by 0.05 e or more.", "A Bader charge is not an oxidation state: in a salt it's usually smaller, and in an alloy it also counts how the atoms share the space.", "Our own script averages the atoms' charges, and gives any maximum of the density on a bond between two like atoms of a non-metal or metalloid to those atoms.", "Electrons between the atoms, as in an electride, count as an atom's unless the density has a maximum there.", "The remaining notes are on the crystal's structure and ground state.", "r²SCAN can give a metal moments that are too large, or that the real one lacks, and can choose the wrong order."], "caution": "The crystal's structure or ground state is in some doubt; see the notes after the results.", "values": {"mean_charges_e": {"Mn": 0.81, "Rh": -0.16}, "charges_of_unlike_sites_e": {"Rh1": -0.15, "Rh2": -0.16, "Rh3": -0.15, "Rh4": -0.31, "Rh5": -0.04}, "mean_basin_volumes_Å3": {"Mn": 10.2, "Rh": 14.4}}, "structure": {"cell": {"a": 4.331, "b": 2.715, "c": 14.003}, "sites": [["Mn", "2a", 0, 0, 0], ["Rh", "2a", 0, 0, 0.3349], ["Rh", "2a", 0, 0, 0.6642], ["Rh", "2b", 0.5, 0, 0.1119], ["Rh", "2b", 0.5, 0, 0.4462], ["Rh", "2b", 0.5, 0, 0.7794]], "relaxed_in": "r²SCAN", "starting_structure": "a calculated one from the Alexandria database"}, "ground_state": {"method": "r²SCAN", "program": "our DFT code", "energy_above_hull_meV_per_atom": 53, "magnetic_order": "antiferromagnetic"}, "notes_on_the_results": {"notes": ["The remaining notes are on the crystal's structure and ground state.", "Another structure of this formula, one from Alexandria in space group Cmmm, lies 34 meV per atom below the crystal."]}, "run_times": {"this_property": ["Our DFT code, r²SCAN single point with Bader charges (12 atoms, 540 k-points, spin-polarised): 2.2 min on 16 vCPUs (Intel Xeon)."]}}